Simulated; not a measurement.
{"formula": "Cu2Sn3", "space_group": "P6_3/mmc", "property": "relaxed structure and formation energy", "method": {"name": "r²SCAN", "program": "dft", "known_error": "On alloys and other crystals with few anions or none in our tests, it missed measured formation enthalpies by 0.05 eV per atom and volumes by 1.5% on average. Its competing phases and elements may have used any of our builds. Put on one zero, their energies agreed within 0.13 meV per atom in nine of ten, but about one magnetic run in fifty ended in another state."}, "notes": ["A learned potential took the relaxation's first steps, and DFT finished it. No distortion of lower symmetry was looked for, except any that an order of spins or orbitals brings, so the crystal may be unstable against one.", "The values with spin–orbit coupling rest on a further run, with no atom moved. All the others leave it out.", "The hull is built from a list of measured and predicted phases of these elements, in the same method. Most of those were relaxed by a learned potential and then loosely by DFT, which in a few left the potential's cell as it was.", "In our tests the cohesive energies of 22 transition metals missed by 0.4 eV per atom on average, and a compound carries its elements' errors in proportion.", "The states at the Fermi level are averaged over about 0.1 eV.", "A label such as Sn1 counts that element's sites, in the structure's order.", "The formation energy is relative to fcc Cu and grey Sn.", "Our list of phases has no other structure of this formula, so none was compared.", "r²SCAN puts grey tin, the reference for Sn, about 0.1 eV per atom too far below white tin, the metal (against the real difference in Mehl et al., arXiv:2010.07168). So a metal's formation energy can be about 0.1 eV too high for each Sn atom, as our fit to measured intermetallics also finds, with a wide scatter. That changes its energy above the hull only where elemental Sn is a competing phase."], "values": {"formation_energy_eV_per_atom": 0.072, "energy_above_hull_meV_per_atom": 72, "cohesive_energy_eV_per_atom": 3.44, "band_gap_eV": 0.0, "states_at_fermi_level_per_eV_per_atom": 0.39, "unenhanced_sommerfeld_coefficient_mJ_per_K2_per_mol_of_atoms": 0.92, "density_g_per_cm3": 7.77, "volume_Å3_per_atom": 20.65, "magnetic_order": "none", "formation_energy_with_spin_orbit_eV_per_atom": 0.076, "band_gap_with_spin_orbit_eV": 0.0, "states_at_fermi_level_with_spin_orbit_per_eV_per_atom": 0.39, "dimensions_of_bonding": 3, "is_polar": false, "nearest_neighbours_Å": {"Cu–Cu": 2.52, "Cu–Sn": 2.7}, "neighbours": {"Cu": "1 Cu at 2.52 Å and 7 Sn (3 at 2.70 and 4 at 2.80 Å)", "Sn1": "6 Cu at 2.80 Å and 6 Sn at 3.38 Å", "Sn2": "4 Cu (3 at 2.70 and 1 at 2.80 Å) and 6 Sn (3 at 3.08 and 3 at 3.38 Å)"}, "lowest_mixture_of_other_formulas": [{"formula": "Sn", "share_of_atoms": 0.6}, {"formula": "Cu", "share_of_atoms": 0.4}], "energy_above_that_mixture_meV_per_atom": 72}, "structure": {"cell": {"a": 4.34, "c": 12.655}, "sites": [["Cu", "4f", "1/3", "2/3", 0.1506], ["Sn", "2b", 0, 0, 0.25], ["Sn", "4f", "1/3", "2/3", 0.5709]], "relaxed_in": "r²SCAN", "before_relaxation": {"source": "a calculated one from the Alexandria database", "space_group": "P6_3/mmc", "cell": {"a": 4.4, "c": 12.807}, "sites": [["Cu", "4f", "1/3", "2/3", 0.1499], ["Sn", "2b", 0, 0, 0.25], ["Sn", "4f", "1/3", "2/3", 0.5734]]}}, "notes_on_the_results": {"notes": ["The relaxed crystal is itself among the listed phases, one from Alexandria.", "No lower state came from starting with parallel spins."]}, "run_times": {"relaxation_and_ground_state": ["The learned potential PET-MAD, first guess at the structure, which DFT may not use (10 atoms): 12 s on 4 vCPUs (AMD EPYC).", "r²SCAN single point, 3 runs (10 atoms): from 7 s (192 k-points, light settings) to 11 s (192 k-points, spin-polarised, light settings) on 4 vCPUs (Intel Xeon 6975P-C), summing to 29 s.", "r²SCAN single point (10 atoms, 192 k-points, spin-polarised, light settings): 3 s on one H100 GPU.", "r²SCAN single point (10 atoms, 576 k-points): 26 s on 16 vCPUs (Intel Xeon).", "r²SCAN relaxation (10 atoms, 243 k-points, 4 steps): 10 s on 4 vCPUs (AMD EPYC).", "r²SCAN single point with band energies (10 atoms, 324 k-points, bands at 120 k-points): 47 s on 4 vCPUs (Intel Xeon Platinum 8488C).", "r²SCAN single point with density of states (10 atoms, 147 k-points, 1,176-point k-mesh for the density of states): 27 s on 4 vCPUs (Intel Xeon Platinum 8488C).", "r²SCAN+SOC single point with density of states (10 atoms, 147 k-points, 1,176-point k-mesh for the density of states): 3 s on one H100 GPU.", "Together these used 15 vCPU-minutes and 6 s of an H100."]}}